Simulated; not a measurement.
{"formula": "Rh2VGe", "space_group": "Pmmn", "property": "Bader charges", "method": {"name": "r²SCAN, with Bader's analysis of the density", "program": "our DFT code", "known_error": "In our tests on over 100 crystals, our DFT code's and VASP's mean charges of an element differed by 0.01 e in the median, and by about 0.3 e at most, in perchlorates, where our DFT code's match a calculation with all the electrons."}, "notes": ["A Bader charge is not an oxidation state: in a salt it's usually smaller, and in an alloy it also counts how the atoms share the space.", "Our own script averages the atoms' charges, and gives any maximum of the density on a bond between two like atoms of a non-metal or metalloid to those atoms.", "Electrons between the atoms, as in an electride, count as an atom's unless the density has a maximum there.", "The remaining notes are on the crystal's structure and ground state.", "r²SCAN can give a metal moments that are too large, or that the real one lacks, and can choose the wrong order."], "values": {"mean_charges_e": {"Rh": -0.64, "V": 1.21, "Ge": 0.08}, "mean_basin_volumes_Å3": {"Rh": 16.0, "V": 9.4, "Ge": 13.5}}, "structure": {"origin_choice": 2, "cell": {"a": 4.424, "b": 5.458, "c": 4.537}, "sites": [["Rh", "4e", 0.25, 0.4997, 0.1905], ["V", "2a", 0.25, 0.25, 0.6766], ["Ge", "2b", 0.25, 0.75, 0.6917]], "relaxed_in": "r²SCAN", "starting_structure": "a calculated one from the Alexandria database"}, "ground_state": {"method": "r²SCAN", "program": "our DFT code", "energy_above_hull_meV_per_atom": 57, "magnetic_order": "antiferromagnetic"}, "notes_on_the_results": {"notes": ["The remaining notes are on the crystal's structure and ground state.", "The crystal lies 57 meV per atom above another structure of this formula, one built by analogy in space group I4/mmm."]}, "run_times": {"this_property": ["Our DFT code, r²SCAN single point with Bader charges (16 atoms, 432 k-points, spin-polarised): 60 s on 16 vCPUs (AMD EPYC)."]}}